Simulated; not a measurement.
{"material": "amorphous Hf₇₁Al₁₉Zr₁₀ oxynitride with 26% N", "nominal_atomic_percent": {"Al": 7.07, "Hf": 26.43, "N": 16.32, "O": 46.45, "Zr": 3.72}, "how_its_cells_were_made": "The learned potential PET-MAD-S 1.6 cooled 6 melts of about 101 atoms (starting temperature 4300 to 4500 K) at 95 to 99 K/ps, with its pressure corrected to DFT's, to 45% of their starting temperature, and then to 300 K in a few ps. VASP, in r²SCAN+rVV10 without spin, then relaxed each glass's atoms and volume at 0 K. Springs kept the hot anions from pairing. So fast a quench leaves more disorder than a real glass has, and the composition may really crystallise or unmix.", "cell": "Number 5 of 6. One cell's values scatter about the glass's.", "atoms_in_the_cell": {"Al": 8, "Hf": 26, "N": 16, "O": 46, "Zr": 3}, "structure": {"method": "A learned potential's quench, last relaxed in r²SCAN+rVV10 by our DFT code.", "cubic_cell_side_angstrom": 10.652, "positions_angstrom": {"Al": [[0.44, 1.92, 1.51], [6.08, 8.62, 8.0], [2.12, 1.5, 3.85], [7.2, 9.05, 5.5], [8.45, 6.13, 3.31], [9.73, 10.42, 10.47], [0.99, 5.98, 7.56], [3.13, 3.67, 6.01]], "Hf": [[10.32, 3.46, 7.27], [9.23, 0.0, 7.49], [9.62, 1.61, 4.35], [8.03, 5.71, 8.22], [7.07, 3.65, 2.3], [4.25, 0.5, 6.22], [7.52, 2.43, 9.38], [2.05, 1.18, 8.61], [6.52, 0.58, 3.64], [9.58, 4.58, 0.25], [1.49, 9.6, 5.34], [4.83, 0.01, 9.91], [4.61, 3.22, 8.69], [4.34, 8.9, 3.55], [9.98, 7.41, 5.59], [6.09, 6.12, 5.25], [6.88, 8.49, 1.13], [1.19, 7.45, 2.35], [2.14, 10.12, 0.96], [2.09, 4.67, 10.38], [3.01, 6.49, 5.2], [9.42, 9.45, 2.74], [10.58, 7.62, 10.03], [0.85, 4.44, 4.16], [4.09, 5.76, 2.13], [2.69, 8.61, 8.16]], "N": [[0.34, 8.86, 0.99], [2.8, 10.02, 9.65], [2.35, 10.42, 7.06], [3.48, 2.28, 7.2], [8.72, 1.79, 6.47], [2.23, 5.92, 3.44], [7.06, 4.99, 3.88], [9.77, 6.05, 7.14], [5.99, 9.58, 2.48], [1.5, 7.15, 8.93], [3.12, 2.5, 9.98], [0.29, 8.54, 3.86], [1.66, 4.81, 6.16], [8.32, 10.32, 4.32], [2.85, 8.59, 2.19], [4.73, 6.89, 3.86]], "O": [[5.71, 6.83, 0.97], [0.58, 0.76, 0.03], [10.29, 9.36, 6.34], [5.05, 10.23, 7.83], [0.79, 0.81, 4.79], [2.83, 4.04, 1.6], [6.14, 9.24, 9.99], [8.36, 7.64, 2.34], [5.6, 1.83, 5.18], [6.33, 2.5, 7.7], [2.63, 3.05, 4.42], [5.8, 1.95, 2.32], [6.04, 7.83, 6.34], [0.26, 2.85, 3.08], [3.23, 0.19, 4.36], [2.1, 1.34, 2.09], [8.65, 0.82, 9.37], [8.9, 3.85, 8.78], [8.09, 3.08, 0.54], [7.82, 2.36, 3.77], [3.66, 4.95, 8.91], [3.3, 8.53, 5.35], [8.04, 7.46, 4.95], [8.74, 4.97, 1.97], [4.38, 4.99, 5.83], [3.32, 6.25, 0.37], [8.46, 9.78, 0.85], [10.02, 9.37, 9.06], [0.83, 4.49, 8.71], [5.3, 4.24, 1.48], [4.09, 0.31, 1.07], [5.66, 1.88, 10.11], [5.66, 9.98, 5.06], [0.29, 1.67, 7.89], [0.45, 3.35, 0.44], [9.97, 0.74, 2.37], [10.01, 3.53, 5.28], [6.28, 4.59, 9.33], [7.6, 9.54, 7.22], [4.42, 7.72, 8.44], [6.81, 7.15, 8.79], [10.12, 5.99, 4.03], [0.56, 5.97, 0.74], [7.07, 4.88, 6.65], [1.42, 7.45, 6.32], [9.02, 6.3, 9.97]], "Zr": [[7.13, 2.98, 5.83], [5.1, 6.24, 9.75], [4.05, 2.42, 1.25]]}}, "density": {"method": "The volume that VASP's r²SCAN+rVV10 gave after the learned potential's quench.", "known_error": "It was 4% from the measured density (root mean square) in 45 oxide glasses and dense films.", "g_per_cm3": 8.37}, "thermal_conductivity": {"method": "Calculated by the harmonic theory of Allen and Feldman, in r²SCAN+rVV10 without spin, by our plane-wave PAW DFT code. That relaxed the cell's atoms again at its volume, to 0.003 eV/Å, and found its force constants by perturbation theory, at 500 eV and Γ. They were interpolated to 4×4×4 wavevectors, with the long-ranged forces of the Born charges. A mode's diffusivity sums its couplings to the others by the heat flux, and we gave that sum's delta function a Gaussian's standard deviation of 1.3 meV, which is four spacings of the lower half of the modes. The modes have Bose–Einstein statistics, and the structure is frozen at every temperature. Anharmonicity, the long free paths of sound waves, any electrons' heat and a film's interfaces are left out.", "known_error": "It usually reads low, and it failed its check on films. For about 55 bulk oxide glasses at room temperature, it gave a median 0.8 of the measured value, and 0.65 to 1.1 for eight in ten. About a quarter of those were measured as diffusivities, which we multiplied by our own heat capacities. For 19 oxide and nitride films the median was 0.8 too, but that range was 0.5 to 1.6, and it predicted the changes between one laboratory's films no better than assuming none. In–Zn and In–Ga–Zn oxides read 0.45 to 0.75, and no oxide of Hf or Zr could be checked. Other temperatures are nearly unchecked, and the cold values can be much lower still, as Si₃N₄'s was at 100 K.", "at_300_k_w_per_m_k": 0.806, "along_x_y_and_z_at_300_k_w_per_m_k": [0.784, 0.841, 0.794], "by_temperature_w_per_m_k": {"100 K": 0.39, "150 K": 0.536, "200 K": 0.653, "250 K": 0.741, "300 K": 0.806, "400 K": 0.891, "500 K": 0.939, "600 K": 0.968}}, "dielectric_response": {"method": "Perturbation theory in r²SCAN+rVV10 by our DFT code, on a shifted 2×2×2 mesh, with the ions' part from the harmonic modes at Γ. One soft mode can dominate that part in a cell.", "known_error": "These weren't themselves checked against measurements. In 356 oxide cells both constants were a median 2% above those of a method in VASP, whose static constant erred by about 25% against measured oxides. That one was 1.6 to 1.8 times too high for five of nine films with much La or Zr, and only 0.4 to 0.6 of the four highest measured constants, those of Nb₂O₅, SrTa₂O₆, LaLuO₃ and a bismuth borate.", "electronic_dielectric_constant": 4.88, "static_dielectric_constant": 19.4, "mean_born_charges_e": {"Al": 3.06, "Hf": 4.77, "N": -3.07, "O": -2.48, "Zr": 4.96}}, "run_times": ["r²SCAN+rVV10 relaxation, perturbation theory with a field and Allen–Feldman sums in our DFT code (99 atoms): 918 s on 16 vCPUs (AMD EPYC)."]}